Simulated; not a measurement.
{"material": "amorphous Si₈₆Mg₁₄ oxide", "nominal_atomic_percent": {"Mg": 4.9, "O": 65.03, "Si": 30.07}, "how_its_cells_were_made": "The learned potential PET-MAD-S 1.6 cooled 6 melts of about 100 atoms (starting temperature 4300 to 4500 K) at 94 to 98 K/ps, with its pressure corrected to DFT's, to 45% of their starting temperature, and then to 300 K in a few ps. VASP, in r²SCAN+rVV10 without spin, then relaxed each glass's atoms and volume at 0 K. Springs kept the hot anions from pairing. So fast a quench leaves more disorder than a real glass has, and the composition may really crystallise or unmix.", "cell": "Number 5 of 6. One cell's values scatter about the glass's.", "atoms_in_the_cell": {"Mg": 5, "O": 65, "Si": 30}, "structure": {"method": "A learned potential's quench, last relaxed in r²SCAN+rVV10 by our DFT code.", "cubic_cell_side_angstrom": 11.256, "positions_angstrom": {"Mg": [[10.99, 0.61, 8.72], [2.75, 5.38, 10.06], [5.65, 1.18, 4.31], [2.26, 2.68, 1.72], [0.43, 4.42, 11.14]], "O": [[6.91, 10.61, 9.0], [0.43, 3.32, 1.55], [5.2, 10.8, 7.06], [0.65, 2.1, 9.59], [8.28, 9.78, 5.35], [3.61, 7.12, 2.12], [5.0, 8.72, 5.48], [7.28, 7.42, 5.93], [10.32, 6.94, 2.19], [2.28, 1.11, 0.15], [4.01, 0.04, 4.84], [7.87, 9.5, 2.69], [4.21, 5.7, 0.32], [3.27, 2.07, 8.89], [5.68, 3.02, 9.21], [9.6, 7.68, 4.61], [7.64, 10.46, 0.21], [0.7, 10.96, 7.4], [10.27, 1.07, 1.48], [1.0, 10.73, 1.91], [3.68, 4.7, 8.23], [7.48, 1.55, 10.3], [9.45, 11.18, 9.55], [7.35, 0.53, 3.97], [9.47, 8.14, 7.16], [2.48, 8.11, 10.15], [9.44, 3.08, 3.02], [2.86, 9.66, 6.62], [10.64, 2.02, 7.03], [4.78, 2.72, 3.83], [5.64, 5.1, 3.32], [2.13, 1.74, 5.87], [11.22, 7.78, 11.12], [8.54, 7.94, 0.51], [4.86, 3.29, 6.78], [3.19, 10.0, 0.59], [3.18, 4.44, 2.54], [2.44, 1.46, 3.15], [0.91, 5.2, 9.36], [7.4, 4.71, 1.24], [8.1, 6.01, 3.37], [1.18, 3.9, 7.02], [4.32, 10.01, 9.41], [5.13, 6.22, 6.68], [4.94, 8.22, 11.17], [0.33, 8.4, 8.66], [9.93, 10.88, 3.61], [3.66, 4.84, 5.12], [10.02, 4.34, 8.0], [2.5, 3.54, 10.93], [1.64, 5.77, 0.7], [0.19, 6.32, 7.07], [9.01, 3.53, 5.64], [1.44, 10.78, 4.78], [9.43, 3.21, 0.39], [5.81, 8.41, 7.95], [8.07, 2.58, 7.92], [0.16, 2.91, 4.74], [9.68, 5.66, 11.25], [9.99, 9.8, 1.24], [0.55, 8.67, 6.04], [6.27, 6.99, 1.71], [7.79, 4.22, 9.96], [0.97, 10.2, 10.53], [10.44, 5.23, 4.18]], "Si": [[10.05, 3.68, 4.38], [7.98, 11.25, 10.06], [4.35, 3.12, 8.34], [7.28, 2.81, 9.34], [10.66, 10.93, 2.16], [9.63, 6.48, 3.57], [1.31, 10.08, 6.26], [11.07, 7.87, 7.23], [8.42, 9.44, 1.16], [4.34, 4.21, 3.75], [5.8, 7.69, 6.49], [8.65, 8.28, 5.77], [4.3, 4.85, 6.61], [2.46, 0.77, 4.55], [4.24, 10.09, 5.96], [6.86, 5.66, 2.44], [8.52, 4.49, 0.1], [1.82, 10.85, 0.53], [8.32, 10.55, 3.9], [5.6, 9.97, 8.41], [3.72, 9.11, 10.6], [9.96, 7.16, 0.63], [4.85, 7.09, 1.03], [2.14, 2.19, 10.11], [0.29, 4.94, 7.92], [2.96, 5.73, 1.53], [9.39, 3.11, 7.16], [0.89, 8.61, 10.12], [0.77, 2.55, 6.2], [10.24, 2.65, 1.68]]}}, "density": {"method": "The volume that VASP's r²SCAN+rVV10 gave after the learned potential's quench.", "known_error": "It was 4% from the measured density (root mean square) in 45 oxide glasses and dense films.", "g_per_cm3": 2.33}, "thermal_conductivity": {"method": "Calculated by the harmonic theory of Allen and Feldman, in r²SCAN+rVV10 without spin, by our plane-wave PAW DFT code. That relaxed the cell's atoms again at its volume, to 0.003 eV/Å, and found its force constants by perturbation theory, at 500 eV and Γ. They were interpolated to 4×4×4 wavevectors, with the long-ranged forces of the Born charges. A mode's diffusivity sums its couplings to the others by the heat flux, and we gave that sum's delta function a Gaussian's standard deviation of 1.5 meV, which is four spacings of the lower half of the modes. The modes have Bose–Einstein statistics, and the structure is frozen at every temperature. Anharmonicity, the long free paths of sound waves, any electrons' heat and a film's interfaces are left out.", "known_error": "It usually reads low, and it failed its check on films. For about 55 bulk oxide glasses at room temperature, it gave a median 0.8 of the measured value, and 0.65 to 1.1 for eight in ten. About a quarter of those were measured as diffusivities, which we multiplied by our own heat capacities. For 19 oxide and nitride films the median was 0.8 too, but that range was 0.5 to 1.6, and it predicted the changes between one laboratory's films no better than assuming none. In–Zn and In–Ga–Zn oxides read 0.45 to 0.75, and no oxide of Hf or Zr could be checked. Other temperatures are nearly unchecked, and the cold values can be much lower still, as Si₃N₄'s was at 100 K.", "cautions": ["Some of these results are doubtful; see the notes after them."], "at_300_k_w_per_m_k": 0.899, "along_x_y_and_z_at_300_k_w_per_m_k": [0.858, 0.944, 0.894], "by_temperature_w_per_m_k": {"100 K": 0.446, "150 K": 0.621, "200 K": 0.743, "250 K": 0.832, "300 K": 0.899, "400 K": 0.991, "500 K": 1.05, "600 K": 1.09}, "notes_on_the_results": {"cautions": ["In this cell, some interpolated modes away from Γ are imaginary, and are left out."]}}, "dielectric_response": {"method": "Perturbation theory in r²SCAN+rVV10 by our DFT code, on a shifted 2×2×2 mesh, with the ions' part from the harmonic modes at Γ. One soft mode can dominate that part in a cell.", "known_error": "These weren't themselves checked against measurements. In 356 oxide cells both constants were a median 2% above those of a method in VASP, whose static constant erred by about 25% against measured oxides. That one was 1.6 to 1.8 times too high for five of nine films with much La or Zr, and only 0.4 to 0.6 of the four highest measured constants, those of Nb₂O₅, SrTa₂O₆, LaLuO₃ and a bismuth borate.", "electronic_dielectric_constant": 2.23, "static_dielectric_constant": 4.57, "mean_born_charges_e": {"Mg": 2.03, "O": -1.6, "Si": 3.13}}, "run_times": ["r²SCAN+rVV10 relaxation, perturbation theory with a field and Allen–Feldman sums in our DFT code (100 atoms): 389 s on 16 vCPUs (AMD EPYC)."]}